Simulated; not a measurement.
{"material": "V₃Pd on ZnTe(001)", "family": "metallic compounds on III–V and II–VI semiconductors", "design": {"semiconductor": "ZnTe", "face": "(001)", "contact": "V3Pd"}, "name": "V₃Pd on ZnTe(001)", "semiconductor": "ZnTe", "semiconductor_face": "(001)", "contact": "V3Pd", "contact_structure": "relaxed from COD 1523039", "contact_space_group": "Pm-3n", "spin": "none, so any magnetic order is left out", "terminating_element": null, "segregated_element": null, "method": "Periodic cells of alternating semiconductor and contact, each with two interfaces and its own orientation of the contact, which takes the strain. The learned potential PET-MAD chose each cell's endings and arrangement. Our DFT code then relaxed all but the semiconductor's middle in r²SCAN (PAW, 480 eV). A barrier joins r²SCAN's Fermi level to the bulk's HSE06 band edges through the electrostatic potential in that middle, with spin–orbit coupling in the valence edge. It and the interface energy are means of the cell's two interfaces. The interface energy is against the bulk semiconductor and the strained contact, whose strain energy is the learned potential's, at the chemical potentials given, which are in the middle of any range that is left free, and against the pure element for any added atoms. That with no reservoir has each cell at the potentials that favour it least, of those that the two crystals allow. A relaxation has settled once its forces are under 0.12 eV/Å and the next step promises under 0.03 eV, or once they are under 0.35 eV/Å and two steps have gained under 0.03 eV.", "check_against_measurements": {"summary": "This method failed its comparison with measurements on such contacts. Against 47 published barriers of cleanly laid contacts on III–V crystals, nearly all pure metals and two on an antimony-covered face, it was 0.30 eV off (root mean square), and 0.19 eV too low on average. The difference between two contacts on one crystal was 0.22 eV off, which is worse than the 0.17 eV of predicting none, though the difference between two semiconductors under one metal did beat that. These compounds, the ordered alloys and interface energies are unchecked. So these values are this method's, and aren't known to be a real contact's.", "properties": {}}, "notes": ["with one cell, the barrier is that of the arrangement found, and another search could give a different one", "every interface is clean and at 0 K; the search lets the outer 3 to 4 Å of each crystal mix, which for a reactive metal can take up most or all of the contact, as that may be only 11 Å thick", "the search is short and can miss the lowest arrangement, and the barriers have no image lowering or band bending", "the k-mesh is shifted to leave out the zone's centre, so states at a band's very edge aren't sampled; a negative barrier means that the Fermi level lies in the band, and its size is rough", "VASP supplied the band edges' small steps from the k-mesh to the true extrema, and the spin–orbit shift", "the comparison with measurements above has no II–VI crystal; in a separate one, electron barriers on ZnS, ZnTe and CdTe were nearly 0.4 eV too low"], "caution": "Some of these results are doubtful; see the notes after them.", "electron_barrier_eV": 1.44, "hole_barrier_eV": 0.52, "hse06_band_gap_eV": 1.96, "interface_energy_J_per_m2": 1.07, "interface_energy_with_no_reservoir_J_per_m2": 1.43, "values_are": "means over the cells", "cells_without_a_result": 0, "barrier_standard_error_eV": 0.18, "barrier_standard_error_is": "from the difference between a cell's two interfaces", "chemical_potentials_against_the_elements_eV": {"Zn": -0.57, "Te": -0.57, "V": -0.09, "Pd": -0.28}, "cells": [{"contact_face": "(100)", "contact_strains_percent": [1.1, 1.1], "area_angstrom2": 93.5, "formula": "Pd26Te46V69Zn40", "electron_barrier_eV": 1.44, "hole_barrier_eV": 0.52, "interface_energy_J_per_m2": 1.07, "rough_electron_barriers_at_the_semiconductors_upper_and_lower_faces_from_the_field_in_its_middle_eV": [1.63, 1.26], "k_mesh": [4, 4, 1], "largest_force_eV_per_angstrom": 0.119, "relaxation_settled": true, "thickest_mixed_layer_angstrom": 1.4, "contact_atoms": 95, "contact_atoms_over_3.6_angstrom_from_the_semiconductors": 61, "structure_from_the_learned_potential": {"lattice_angstrom": [[4.324, 8.647, 0.0], [-8.647, 4.324, 0.0], [0.299, 2.8, 40.778]], "species": ["Pd", "Pd", "Pd", "Pd", "V", "V", "V", "V", "V", "V", "V", "V", "V", "V", "V", "V", "V", "V", "V", "V", "V", "V", "V", "V", "Pd", "Pd", "Pd", "Pd", "Zn", "Te", "Te", "Te", "Te", "Zn", "Te", "Pd", "Te", "Zn", "Zn", "Zn", "Te", "Te", "Te", "Te", "Te", "Zn", "Zn", "Zn", "Zn", "Zn", "Te", "Te", "Te", "Te", "Te", "Zn", "Zn", "Zn", "Zn", "Zn", "Te", "Te", "Te", "Te", "Te", "Zn", "Zn", "Zn", "Zn", "Zn", "Te", "Te", "Te", "Te", "Te", "Zn", "Zn", "Zn", "Zn", "Zn", "Te", "Te", "Te", "Te", "Te", "Zn", "Zn", "Zn", "Zn", "Zn", "Te", "Te", "Te", "Te", "Te", "Zn", "Zn", "Zn", "Zn", "Zn", "Te", "Te", "Te", "Te", "Te", "Zn", "Zn", "Zn", "Te", "Te", "Te", "Te", "Pd", "Te", "Zn", "Zn", "V", "V", "Pd", "Pd", "Pd", "V", "V", "V", "V", "Pd", "V", "V", "V", "V", "V", "V", "V", "V", "V", "V", "V", "V", "V", "V", "V", "Pd", "Pd", "Pd", "Pd", "V", "V", "V", "V", "V", "V", "V", "V", "Pd", "Pd", "Pd", "Pd", "V", "V", "V", "V", "V", "V", "V", "V", "V", "V", "V", "V", "V", "V", "V", "V", "Pd", "Pd", "Pd", "Pd", "V", "V", "V", "V"], "cartesian_positions_angstrom": [[-6.23, 6.862, -17.741], [0.237, 9.032, -17.717], [-4.047, 11.172, -17.693], [-1.879, 4.703, -17.693], [-4.045, 8.456, -17.685], [-1.874, 7.378, -17.649], [2.435, 5.227, -17.638], [-1.898, 1.994, -17.623], [0.285, 0.899, -17.623], [-6.208, 4.165, -17.625], [0.265, 6.329, -17.616], [-4.035, 3.086, -17.605], [2.426, 7.94, -16.592], [-4.041, 5.749, -16.525], [-1.918, 10.157, -16.5], [0.222, 3.63, -16.497], [-5.494, 7.944, -15.495], [-6.656, 5.642, -15.445], [0.895, 10.073, -15.399], [-0.191, 7.857, -15.366], [-4.629, 10.151, -15.308], [-2.496, 3.719, -15.314], [-1.455, 5.767, -15.266], [-3.654, 12.22, -15.271], [-0.732, 1.516, -15.209], [-2.906, 8.055, -15.223], [1.341, 5.666, -15.192], [-5.205, 3.535, -15.118], [2.296, 8.057, -14.14], [-1.372, 9.803, -13.815], [-4.066, 6.01, -13.812], [1.083, 3.235, -13.81], [-2.336, 2.074, -13.071], [-6.817, 4.594, -12.99], [0.036, 6.61, -12.922], [-1.897, 4.696, -12.78], [-4.504, 10.991, -12.76], [-2.313, 10.686, -11.212], [-1.955, 6.471, -10.938], [2.112, 6.487, -10.895], [-6.448, 4.414, -10.208], [-6.486, 8.422, -10.032], [-2.088, 4.127, -9.943], [2.113, 8.825, -9.903], [-2.182, 8.647, -9.695], [-4.302, 4.362, -8.527], [4.305, 8.661, -8.494], [0.104, 4.3, -8.418], [-4.521, 8.656, -8.331], [0.127, 8.655, -8.25], [-0.015, 10.889, -6.886], [-4.336, 6.455, -6.893], [-4.316, 10.85, -6.896], [0.019, 2.135, -6.89], [0.003, 6.445, -6.855], [2.162, 6.486, -5.35], [-2.162, 2.162, -5.35], [-2.162, 6.486, -5.35], [-2.162, 10.809, -5.35], [-6.486, 6.486, -5.35], [2.162, 8.647, -3.822], [-2.162, 4.324, -3.822], [-2.162, 8.647, -3.822], [-6.486, 4.324, -3.822], [-6.486, 8.647, -3.822], [-4.324, 8.647, -2.293], [0.0, 0.0, -2.293], [0.0, 4.324, -2.293], [0.0, 8.647, -2.293], [-4.324, 4.324, -2.293], [-4.324, 10.809, -0.764], [0.0, 2.162, -0.764], [0.0, 6.486, -0.764], [0.0, 10.809, -0.764], [-4.324, 6.486, -0.764], [-2.162, 6.486, 0.764], [-2.162, 10.809, 0.764], [-6.486, 6.486, 0.764], [2.162, 6.486, 0.764], [-2.162, 2.162, 0.764], [-2.162, 8.647, 2.293], [-6.486, 4.324, 2.293], [-6.486, 8.647, 2.293], [2.162, 8.647, 2.293], [-2.162, 4.324, 2.293], [0.0, 4.324, 3.822], [0.0, 8.647, 3.822], [-4.324, 4.324, 3.822], [-4.324, 8.647, 3.822], [-8.647, 4.324, 3.822], [0.0, 6.486, 5.35], [0.0, 10.809, 5.35], [-4.324, 6.486, 5.35], [-4.324, 10.809, 5.35], [0.0, 2.162, 5.35], [-6.475, 6.628, 6.834], [2.162, 6.549, 6.909], [-2.156, 2.132, 6.918], [-2.167, 6.467, 6.96], [-2.166, 10.633, 6.817], [-6.451, 4.277, 8.193], [1.897, 4.373, 8.412], [1.973, 8.692, 8.478], [-1.995, 8.634, 8.501], [-1.999, 4.275, 8.536], [-4.397, 8.754, 9.312], [-0.022, 0.091, 9.488], [-4.322, 4.023, 9.629], [-4.342, 6.478, 11.124], [-4.82, 10.977, 11.268], [0.86, 2.096, 11.281], [-0.358, 10.514, 11.372], [-2.379, 4.632, 11.416], [0.174, 5.897, 12.058], [-1.612, 2.252, 12.406], [-3.574, 8.813, 12.405], [-5.972, 4.269, 12.498], [-5.865, 6.85, 13.475], [-1.545, 7.543, 13.535], [-5.99, 9.628, 13.447], [-3.722, 3.255, 13.574], [0.841, 9.104, 13.582], [2.543, 8.145, 13.568], [0.523, 3.645, 13.639], [-3.707, 5.926, 13.67], [-8.149, 5.257, 13.692], [-3.753, 11.233, 13.74], [-1.59, 10.221, 13.737], [-1.58, 4.744, 13.844], [-5.916, 4.237, 14.713], [0.549, 6.424, 14.808], [-3.762, 8.572, 14.868], [-1.605, 2.1, 14.961], [0.034, 10.713, 15.949], [-4.311, 12.881, 16.017], [-2.13, 6.415, 15.994], [-6.465, 8.566, 15.88], [-1.039, 8.588, 15.949], [-5.374, 10.731, 15.93], [-3.215, 4.259, 16.014], [-7.531, 6.417, 15.974], [-2.664, 10.745, 16.064], [1.653, 8.551, 16.052], [-4.863, 6.405, 15.97], [-0.476, 4.243, 16.08], [-3.756, 8.565, 17.153], [0.563, 6.403, 17.163], [-5.911, 4.251, 17.156], [-1.593, 2.094, 17.202], [-1.571, 10.189, 18.379], [2.736, 8.022, 18.399], [-3.762, 5.866, 18.365], [0.596, 3.699, 18.4], [-1.591, 7.495, 18.349], [-5.919, 9.646, 18.308], [-3.766, 3.163, 18.36], [-8.07, 5.331, 18.366], [-3.757, 11.28, 18.386], [0.564, 9.112, 18.386], [-5.918, 6.944, 18.363], [-1.596, 4.794, 18.398], [-3.758, 8.576, 19.544], [0.575, 6.408, 19.555], [-5.916, 4.251, 19.591], [-1.591, 2.09, 19.566], [0.028, 10.723, 20.73], [-4.301, 12.898, 20.73], [-2.134, 6.412, 20.735], [-6.462, 8.562, 20.712], [-1.049, 8.578, 20.727], [-5.374, 10.741, 20.701], [-3.204, 4.266, 20.73], [-7.536, 6.427, 20.739], [-2.666, 10.734, 20.747], [1.643, 8.573, 20.772], [-4.832, 6.415, 20.761], [-0.509, 4.257, 20.776], [-3.758, 8.575, 21.912], [0.574, 6.409, 21.97], [-5.912, 4.258, 21.92], [-1.602, 2.094, 21.938]]}, "structure_relaxed_in_r2scan": {"lattice_angstrom": [[4.324, 8.647, 0.0], [-8.647, 4.324, 0.0], [0.244, 2.774, 40.777]], "species": ["Pd", "Pd", "Pd", "Pd", "V", "V", "V", "V", "V", "V", "V", "V", "V", "V", "V", "V", "V", "V", "V", "V", "V", "V", "V", "V", "Pd", "Pd", "Pd", "Pd", "Zn", "Te", "Te", "Te", "Te", "Zn", "Te", "Pd", "Te", "Zn", "Zn", "Zn", "Te", "Te", "Te", "Te", "Te", "Zn", "Zn", "Zn", "Zn", "Zn", "Te", "Te", "Te", "Te", "Te", "Zn", "Zn", "Zn", "Zn", "Zn", "Te", "Te", "Te", "Te", "Te", "Zn", "Zn", "Zn", "Zn", "Zn", "Te", "Te", "Te", "Te", "Te", "Zn", "Zn", "Zn", "Zn", "Zn", "Te", "Te", "Te", "Te", "Te", "Zn", "Zn", "Zn", "Zn", "Zn", "Te", "Te", "Te", "Te", "Te", "Zn", "Zn", "Zn", "Zn", "Zn", "Te", "Te", "Te", "Te", "Te", "Zn", "Zn", "Zn", "Te", "Te", "Te", "Te", "Pd", "Te", "Zn", "Zn", "V", "V", "Pd", "Pd", "Pd", "V", "V", "V", "V", "Pd", "V", "V", "V", "V", "V", "V", "V", "V", "V", "V", "V", "V", "V", "V", "V", "Pd", "Pd", "Pd", "Pd", "V", "V", "V", "V", "V", "V", "V", "V", "Pd", "Pd", "Pd", "Pd", "V", "V", "V", "V", "V", "V", "V", "V", "V", "V", "V", "V", "V", "V", "V", "V", "Pd", "Pd", "Pd", "Pd", "V", "V", "V", "V"], "cartesian_positions_angstrom": [[-6.209, 6.925, -17.693], [0.251, 9.091, -17.697], [-4.033, 11.249, -17.677], [-1.859, 4.766, -17.696], [-4.014, 8.521, -17.668], [-1.833, 7.44, -17.618], [2.463, 5.274, -17.642], [-1.832, 2.031, -17.584], [0.344, 0.962, -17.591], [-6.166, 4.208, -17.613], [0.315, 6.376, -17.592], [-4.004, 3.131, -17.632], [2.443, 8.023, -16.589], [-3.958, 5.801, -16.537], [-1.946, 10.226, -16.503], [0.161, 3.731, -16.483], [-5.417, 7.969, -15.459], [-6.566, 5.677, -15.397], [1.013, 10.085, -15.368], [-0.094, 7.88, -15.319], [-4.591, 10.123, -15.376], [-2.389, 3.701, -15.272], [-1.352, 5.777, -15.206], [-3.528, 12.233, -15.24], [-0.63, 1.523, -15.176], [-2.842, 8.052, -15.271], [1.428, 5.742, -15.253], [-5.066, 3.572, -15.241], [2.457, 8.049, -14.122], [-1.303, 9.896, -13.921], [-4.053, 5.949, -13.854], [1.074, 3.324, -13.883], [-2.233, 2.068, -13.043], [-6.863, 4.656, -12.971], [0.008, 6.672, -12.87], [-1.901, 4.712, -12.729], [-4.502, 10.824, -12.768], [-2.27, 10.659, -11.284], [-1.96, 6.493, -10.917], [2.064, 6.458, -10.933], [-6.464, 4.386, -10.249], [-6.498, 8.404, -10.032], [-2.114, 4.135, -9.939], [2.111, 8.783, -9.9], [-2.183, 8.667, -9.686], [-4.324, 4.369, -8.531], [4.3, 8.633, -8.5], [0.093, 4.301, -8.426], [-4.541, 8.661, -8.335], [0.135, 8.647, -8.241], [-0.016, 10.888, -6.886], [-4.342, 6.459, -6.893], [-4.318, 10.841, -6.889], [0.016, 2.128, -6.9], [0.002, 6.436, -6.85], [2.162, 6.486, -5.35], [-2.162, 2.162, -5.35], [-2.162, 6.486, -5.35], [-2.162, 10.809, -5.35], [-6.486, 6.486, -5.35], [2.162, 8.647, -3.822], [-2.162, 4.324, -3.822], [-2.162, 8.647, -3.822], [-6.486, 4.324, -3.822], [-6.486, 8.647, -3.822], [-4.324, 8.647, -2.293], [0.0, 0.0, -2.293], [0.0, 4.324, -2.293], [0.0, 8.647, -2.293], [-4.324, 4.324, -2.293], [-4.324, 10.809, -0.764], [0.0, 2.162, -0.764], [0.0, 6.486, -0.764], [0.0, 10.809, -0.764], [-4.324, 6.486, -0.764], [-2.162, 6.486, 0.764], [-2.162, 10.809, 0.764], [-6.486, 6.486, 0.764], [2.162, 6.486, 0.764], [-2.162, 2.162, 0.764], [-2.162, 8.647, 2.293], [-6.486, 4.324, 2.293], [-6.486, 8.647, 2.293], [2.162, 8.647, 2.293], [-2.162, 4.324, 2.293], [0.0, 4.324, 3.822], [0.0, 8.647, 3.822], [-4.324, 4.324, 3.822], [-4.324, 8.647, 3.822], [-8.647, 4.324, 3.822], [0.0, 6.486, 5.35], [0.0, 10.809, 5.35], [-4.324, 6.486, 5.35], [-4.324, 10.809, 5.35], [0.0, 2.162, 5.35], [-6.472, 6.656, 6.838], [2.167, 6.542, 6.911], [-2.156, 2.121, 6.923], [-2.176, 6.454, 6.959], [-2.166, 10.614, 6.814], [-6.432, 4.274, 8.179], [1.914, 4.382, 8.443], [1.978, 8.68, 8.486], [-1.976, 8.623, 8.5], [-1.97, 4.265, 8.534], [-4.369, 8.789, 9.293], [-0.005, 0.076, 9.461], [-4.302, 3.971, 9.613], [-4.343, 6.426, 11.076], [-4.721, 10.99, 11.285], [0.834, 2.111, 11.322], [-0.343, 10.487, 11.377], [-2.364, 4.568, 11.375], [0.186, 6.038, 12.175], [-1.716, 2.158, 12.406], [-3.651, 8.667, 12.433], [-5.998, 4.386, 12.483], [-5.908, 6.84, 13.461], [-1.564, 7.589, 13.682], [-6.011, 9.599, 13.498], [-3.8, 3.303, 13.519], [0.644, 9.216, 13.697], [2.648, 8.025, 13.661], [0.43, 3.636, 13.611], [-3.692, 5.963, 13.633], [-8.183, 5.234, 13.682], [-3.743, 11.197, 13.723], [-1.667, 10.254, 13.694], [-1.656, 4.759, 13.809], [-5.95, 4.248, 14.73], [0.611, 6.541, 14.839], [-3.815, 8.615, 14.902], [-1.642, 2.122, 14.941], [0.016, 10.773, 15.915], [-4.311, 12.926, 16.032], [-2.144, 6.458, 16.017], [-6.506, 8.592, 15.875], [-1.038, 8.614, 16.016], [-5.41, 10.751, 15.9], [-3.232, 4.286, 15.98], [-7.562, 6.442, 15.944], [-2.687, 10.761, 16.067], [1.659, 8.618, 16.073], [-4.877, 6.424, 15.947], [-0.487, 4.315, 16.058], [-3.791, 8.586, 17.208], [0.554, 6.452, 17.209], [-5.929, 4.281, 17.16], [-1.594, 2.146, 17.22], [-1.597, 10.22, 18.368], [2.72, 8.052, 18.388], [-3.776, 5.91, 18.336], [0.572, 3.723, 18.381], [-1.606, 7.529, 18.398], [-5.941, 9.676, 18.335], [-3.77, 3.195, 18.358], [-8.089, 5.364, 18.382], [-3.778, 11.304, 18.384], [0.539, 9.154, 18.381], [-5.944, 6.978, 18.334], [-1.617, 4.833, 18.388], [-3.772, 8.606, 19.552], [0.558, 6.435, 19.563], [-5.928, 4.278, 19.565], [-1.609, 2.117, 19.573], [0.012, 10.759, 20.751], [-4.305, 12.93, 20.759], [-2.15, 6.433, 20.772], [-6.484, 8.591, 20.734], [-1.056, 8.615, 20.763], [-5.383, 10.768, 20.731], [-3.232, 4.283, 20.749], [-7.545, 6.454, 20.754], [-2.666, 10.761, 20.741], [1.626, 8.604, 20.757], [-4.847, 6.438, 20.732], [-0.528, 4.282, 20.771], [-3.81, 8.621, 21.874], [0.551, 6.441, 21.933], [-5.955, 4.291, 21.89], [-1.624, 2.127, 21.887]]}}], "notes_on_the_results": {"notes": ["in cell 1 the two interfaces together are rich in the semiconductor's anions, as the search could choose among a face's endings and add atoms; a real contact with fewer to draw on could have another barrier", "the search could add or remove atoms at the chemical potentials given, as if from a reservoir, and the interface energy includes what that gained; had the two crystals been their only source, with pure elements left over, the same cells would give 1.43 J/m², or less if those elements reacted in turn", "the calculated gap is 0.2 to 0.4 eV narrower than the measured one"]}, "run_times": ["structure search with the learned potential PET-MAD (181 atoms): 1,061 s on 16 vCPUs (AMD EPYC).", "r²SCAN relaxation in our DFT code (181 atoms): 361 s on 60 vCPUs (AMD EPYC).", "r²SCAN single point in our DFT code (181 atoms): 866 s on 60 vCPUs (AMD EPYC)."]}